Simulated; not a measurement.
{"formula": "FeCoNi2", "space_group": "I4/mmm", "property": "plasma frequency and Fermi velocity", "method": {"name": "r²SCAN", "program": "The DFT code and BoltzTraP2 26.3.1", "known_error": "In our tests on 28 metals, its plasma frequencies missed the measured ones by 13% in the median and were mostly too high, most of all in the magnets Fe and FeSn, at 1.7 and 2.6 times the measured."}, "notes": ["BoltzTraP2 interpolated the bands from 990 irreducible k-points. The sums over the Fermi surface are at 300 K, without spin–orbit coupling. The plasma frequency is Drude's, unscreened. All electrons are taken to have one mean free path λ, which isn't calculated. Correlations that make electrons heavier are left out.", "These are the figures of the magnetic order that is given, and can change much with that order.", "The remaining notes are on the crystal's structure and ground state.", "r²SCAN puts the magnetic metals Cr, Fe and Co too low in energy beside many of their compounds, so one that has been made can seem unstable, most of all where that element is among its competing phases.", "r²SCAN can give a metal moments that are too large, or that the real one lacks, and can choose the wrong order."], "structure": {"cell": {"a": 3.484, "c": 7.164}, "sites": [["Fe", "2a", 0, 0, 0], ["Co", "2b", 0, 0, 0.5], ["Ni", "4d", 0, 0.5, 0.25]], "relaxed_in": "r²SCAN", "starting_structure": "a calculated one from the Alexandria database"}, "values": {"plasma_frequency_eV": 6.45, "rms_fermi_velocity_1e5_m_per_s": 5.36, "resistivity_times_mean_free_path_1e-16_ohm_m2": 8.47, "lowest_plasma_frequency_eV": 6.26, "highest_plasma_frequency_eV": 6.82, "resistivity_times_mean_free_path_along_best_axis_1e-16_ohm_m2": 7.28, "resistivity_times_mean_free_path_along_worst_axis_1e-16_ohm_m2": 9.23, "spin_polarisation_of_current_percent": 60}, "ground_state": {"method": "r²SCAN", "program": "dft", "energy_above_hull_meV_per_atom": 27, "magnetic_order": "ferromagnetic"}, "notes_on_the_results": {"notes": ["The plasma frequency is 6.26 eV in the ab plane and 6.82 along c, with a root mean square of 6.45.", "The resistivity times λ is 9.23 × 10⁻¹⁶ Ω m² in the ab plane and 7.28 along c, with a harmonic mean of 8.47.", "The mean plasma frequency is 5.78 eV for the majority spin and 2.87 eV for the minority spin, which add in squares. In these sums the two spins have 0.14 and 0.47 states per eV and atom, with root-mean-square velocities of 10.1 and 2.71 × 10⁵ m/s. With one relaxation time, the current's spin polarisation is 60%, in favour of the majority spin."]}, "run_times": {"this_property": ["r²SCAN single point with band energies (4 atoms, 4,800 k-points, bands at 153 k-points, spin-polarised): 27 s on 4 vCPUs (AMD EPYC).", "r²SCAN single point with band energies, 5 runs (4 atoms, 4,800 k-points, spin-polarised): from 12 s (bands at 320 k-points) to 18 s (bands at 495 k-points) on 16 vCPUs (AMD EPYC), summing to 68 s.", "BoltzTraP2, band interpolation and Boltzmann transport, 3 runs (4 atoms, 9 bands): from 15 s (399 irreducible k-points) to 22 s (990 irreducible k-points) on 4 vCPUs (Intel Xeon), summing to 54 s.", "Together these used 24 vCPU-minutes."]}}